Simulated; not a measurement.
{"formula": "MgPd2Sb2", "space_group": "Pmmn", "property": "Mössbauer parameters", "of": {"nucleus": "121Sb"}, "method": {"name": "r²SCAN", "program": "dft", "known_error": "In our tests its isomer shifts missed 16 measured ones by 0.5 mm/s on average, and its quadrupole couplings missed 83 measured ones of various elements, three of them Sb's, by 10% in the median."}, "notes": ["The parameters are for atoms at rest. Velocities are for the γ ray of 37.13 keV. The coupling is eQVzz, for the ground level's tabulated quadrupole moment Q of −543 mb (Stone, IAEA, INDC(NDS)-0833, 2021). A site's number counts its element's sites in the structure's order.", "The isomer shift is against InSb, from the density at the nucleus by a straight line that is fitted to the measured shifts of 16 sites. In our tests that line put InSb itself at +0.47 mm/s, and not at zero. How well it ranks similar crystals hasn't been tested.", "Spin–orbit coupling is left out, which can move the gradients at and beside Sb. In our tests it moved some heavy elements' by next to nothing, and Bi's in Bi₂Se₃ by over half."], "values": {"sites": {"Sb1": {"isomer_shift_mm_per_s": -2.52, "quadrupole_coupling_mm_per_s": 3.77, "Vzz_1e21_V_per_m2": -8.6, "asymmetry": 0.76, "Vzz_axis": "along c (towards a neighbouring Mg)"}, "Sb2": {"isomer_shift_mm_per_s": 0.29, "quadrupole_coupling_mm_per_s": -2.79, "Vzz_1e21_V_per_m2": 6.35, "asymmetry": 0.32, "Vzz_axis": "along c"}}, "mean_isomer_shift_mm_per_s": -1.12}, "structure": {"origin_choice": 2, "cell": {"a": 4.516, "b": 4.649, "c": 9.734}, "sites": [["Mg", "2a", 0.25, 0.25, 0.1718], ["Pd", "2b", 0.25, 0.75, 0.3337], ["Pd", "2b", 0.25, 0.75, 0.9915], ["Sb", "2a", 0.25, 0.25, 0.4882], ["Sb", "2a", 0.25, 0.25, 0.8378]], "relaxed_in": "r²SCAN", "starting_structure": "a calculated one from the Alexandria database"}, "ground_state": {"method": "r²SCAN", "program": "dft", "energy_above_hull_meV_per_atom": 119, "magnetic_order": "none"}, "notes_on_the_results": {"notes": ["By Löwdin's projections, Sb1's valence shell holds 1.78 s and 3.34 p electrons, of which the p orbital along the axis of Vzz holds 1.23 electrons, and the two across it 1.06 each on average; Sb2's valence shell holds 1.70 s and 3.77 p electrons, of which the p orbital along the axis of Vzz holds 1.17 electrons, and the two across it 1.30 each on average. These counts move charge from anions to cations, so they compare only between sites with like neighbours, and to about 0.03 electron. In our tests an imbalance of under 0.2 electron followed the gradient poorly. In a few test crystals an s electron was worth about −19 mm/s of shift, and a p electron +1."]}, "run_times": {"this_property": ["r²SCAN single point with electric field gradients, 2 runs (10 atoms): 14 s (896 k-points) and 28 s (1,872 k-points) on 16 vCPUs (AMD EPYC).", "r²SCAN single point (10 atoms, 448 k-points): 32 s on 4 vCPUs (AMD EPYC).", "Together these used 13 vCPU-minutes."]}}